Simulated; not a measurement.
{"formula": "Ir2S3", "space_group": "Pbcn", "property": "point defect", "of": {"defect": "Ir vacancy"}, "method": {"name": "HSE06 supercell at one k-point, with the atoms held where r²SCAN left them after a search in PBEsol, and corrected for its size", "program": "VASP 6.6.1, with our DFT code for the band gap and the permittivities, our DFT code for the step to the valence-band top, and pydefect 0.10.1 for the correction", "known_error": "This sort of defect wasn't checked systematically, but donors' levels deeper than 0.1 eV were 0.3 eV from measured ones on average, and anion vacancies' 0.5 eV; it binds localised holes less deeply than our study in r²SCAN, by up to 2 eV in the widest gaps. Any check of this hybrid's levels against measurement, here or in the notes, used r²SCAN's step from the supercell's highest filled level to the valence-band top. None was repeated with the hybrid's own step, which is used here. That step is calculated in our DFT code, and is taken to be the same in VASP."}, "notes": ["Charges from +3 to −3 were calculated, in a supercell of 80 atoms whose images lie 12.1 Å apart. There, at one mean-value k-point, away from Γ, VASP relaxed 59 defect structures with PBEsol, and then, with r²SCAN, the best at each charge that the defect held. A relaxation stops, often at its first step in the second functional, once it is predicted to gain under 4 meV more in the first or 8 meV in the second, and that gain is counted. One that runs out of steps may have up to 50 meV left. The size correction (after Kumagai and Oba) uses a static permittivity of 16.7 to 18.4 by axis.", "At a charge of −1 or above, the vacancy's holes can bond the anions around it in many ways. So further starting structures brought those anions together, or moved one towards the empty site. The most promising new structures, if any, were also relaxed in r²SCAN, and count where it finds them clearly lower. A still lower one isn't ruled out.", "Each charge's spin was chosen at a k-point that splits degenerate levels, and in PBEsol unless another came close there, so a higher one may be the true one."], "caution": "Some of these results are doubtful; see the notes after them.", "values": {"host_band_gap_eV": 1.78, "stable_charges": null, "transition_levels": [{"charges": "0/-2", "above_valence_band_eV": null, "below_conduction_band_eV": null}, {"charges": "-2/-3", "above_valence_band_eV": 0.66, "below_conduction_band_eV": 1.12}]}, "structure": {"cell": {"a": 8.502, "b": 6.027, "c": 6.167}, "sites": [["Ir", "8d", 0.1078, 0.2493, 0.0297], ["S", "4c", 0, 0.5452, 0.25], ["S", "8d", 0.1502, 0.1093, 0.391]], "relaxed_in": "r²SCAN", "starting_structure": "a calculated one from the Materials Project"}, "ground_state": {"method": "r²SCAN", "program": "our DFT code", "energy_above_hull_meV_per_atom": 0, "magnetic_order": "none"}, "notes_on_the_results": {"notes": ["VASP then ran HSE06 on seven of the defect's structures and on the perfect cell, with the atoms held. Those are the states that were stable in r²SCAN or might become so, and the hybrid hasn't tested any other charge. The valence-band top is the perfect cell's highest level, moved by HSE06's own step from its k-point to the true top, and the gap of 1.8 eV is HSE06's by our DFT code. These values leave out spin–orbit coupling, which narrows the ground state's gap by 0.04 eV. The step from the perfect cell's highest filled level to the valence-band top is 0.34 eV, by two HSE06 runs in our DFT code on r²SCAN's structures: the perfect supercell at its one k-point, and the crystal's own cell on a k-mesh. Having only one k-point shifts that level, usually downwards through the exact exchange, and counting the step from it cancels that error.", "A carrier is widely spread in the hybrid. In so small a cell its exchange with itself and the size correction then make its level too deep, so that isn't settled. In our tests such acceptors came out 0.15 to 0.35 eV deeper than measured.", "As the Fermi level rises through the gap, the defect's charge seems to go from 0 to −2, then −3. (0/−2) isn't settled, and came out 0.27 eV above the valence-band top and 1.51 eV below the conduction-band bottom. It takes more than one electron at once, but there the charge −1 lies 0.03 eV higher, so near that a negative U isn't shown. (−2/−3) lies 0.66 eV above the valence-band top and 1.12 eV below the conduction-band bottom. No positive state was found to be stable in the gap (though the crossing (+1/0) lies only 0.06 eV inside the valence band).", "Counting from the valence-band top, the study from r²SCAN's energies, in the same gap, has (0/−1) not settled; (−1/−2) not settled; (−2/−3) at 0.54 eV. That study's energy at a charge of −2 isn't plain r²SCAN's, whose self-interaction tends to spread a carrier. The trapped hole's energy is taken from its orbital, as calculated in the same structure without that carrier. Not all of that study's levels are settled.", "At a charge of −3, its 6 nearest S (at first 2.31 to 2.42 Å away) move about 0.05 Å inwards. At a charge of −2, with one unpaired electron and 52% of the atoms' spin on one S and one Ir, its 6 nearest S (at first 2.31 to 2.42 Å away) move by under 0.05 Å on average. At a charge of 0, with three unpaired electrons and 54% of the atoms' spin on three S and four Ir, its 6 nearest S (at first 2.31 to 2.42 Å away) move by under 0.05 Å on average.", "At a charge of 0 a carrier has a wide orbital, which in so small a cell gains up to 0.10 eV too much by exchange with itself, so it may be bound that much less. With self-interaction taken out, the study in r²SCAN traps a hole 0.54 eV from the valence-band top, at a charge of −2. Methods can differ by half an eV or more on such a carrier, even on one structure.", "Another form of this crystal is 1 meV per atom lower, so this one may be unstable to a distortion that this supercell can't hold.", "The remaining notes are on the crystal's structure and ground state.", "At its size, the gap in r²SCAN is typically 20 to 40% too narrow, by our tests, and can be under half the real one."]}, "run_times": {"this_property": ["Our DFT code, r²SCAN single point (20 atoms, 36 k-points): 16 s on 4 vCPUs (AMD EPYC).", "Our DFT code, HSE06 single point with band energies (20 atoms, 64 k-points, bands at 3 k-points): 4.0 min on 16 vCPUs (AMD EPYC).", "Our DFT code, r²SCAN single point with band energies (20 atoms, 64 k-points, bands at 4 k-points): 18 s on 4 vCPUs (AMD EPYC).", "Our DFT code, r²SCAN DFPT Γ-point phonons, permittivity and Born charges with their ground state (20 atoms, 72 k-points, further k-points of its own for the field's response): 2.4 min on 16 vCPUs (AMD EPYC).", "pydefect, finite-size charge corrections, 76 runs: 2 to 4 s each on 4 vCPUs, summing to 3.0 min.", "Our DFT code, HSE06 single point of the perfect supercell for the step to the valence-band top (80 atoms, 1 k-point): 42 s on 16 vCPUs (Intel Xeon).", "Our DFT code, HSE06 single point with band edges for the step to the valence-band top (20 atoms, 48 k-points): 38 s on 16 vCPUs (Intel Xeon).", "Its runs, timed or not, include those on the perfect crystal, and the semilocal search for the defect's structures."]}}